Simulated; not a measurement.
{"formula": "Ca2CoNbO6", "space_group": "P2_1/m", "property": "Bader charges", "method": {"name": "r²SCAN+U (U = 2.3 eV on Co), with Bader's analysis of the density", "program": "our DFT code", "known_error": "In our tests on over 100 crystals, our DFT code's and VASP's mean charges of an element differed by 0.01 e in the median, and by about 0.3 e at most, in perchlorates, where our DFT code's match a calculation with all the electrons."}, "notes": ["Sites are numbered by element in the order of the structure's list, and are given only where an element's atoms differ by 0.05 e or more.", "A Bader charge is not an oxidation state: in a salt it's usually smaller, and in an alloy it also counts how the atoms share the space.", "Our own script averages the atoms' charges, and gives any maximum of the density on a bond between two like atoms of a non-metal or metalloid to those atoms.", "The remaining notes are on the crystal's structure and ground state.", "In our tests on oxides, the gap in r²SCAN with a U missed measured ones by 0.5 eV on average, and was about as often too wide as too narrow.", "r²SCAN+U can choose the wrong magnetic order, or give one to a crystal that really has none."], "values": {"mean_charges_e": {"Ca": 1.61, "Co": 1.74, "Nb": 2.83, "O": -1.3}, "charges_of_unlike_sites_e": {"O1": -1.32, "O2": -1.24, "O3": -1.31, "O4": -1.31}, "mean_basin_volumes_Å3": {"Ca": 11.4, "Co": 7.8, "Nb": 8.6, "O": 12.8}}, "structure": {"cell": {"a": 5.434, "b": 7.622, "c": 5.605, "beta": 90.24}, "sites": [["Ca", "2e", 0.014, 0.25, 0.4367], ["Ca", "2e", 0.4875, 0.25, 0.9561], ["Co", "2a", 0, 0, 0], ["Nb", "2d", 0.5, 0, 0.5], ["O", "2e", 0.5975, 0.25, 0.531], ["O", "2e", 0.9186, 0.25, 0.0206], ["O", "4f", 0.2102, 0.0456, 0.6995], ["O", "4f", 0.3023, 0.0493, 0.2119]], "relaxed_in": "r²SCAN+U (U = 2.3 eV on Co)", "starting_structure": "a calculated one from the Open Quantum Materials Database"}, "ground_state": {"method": "r²SCAN+U", "program": "our DFT code", "energy_above_hull_meV_per_atom": 39, "magnetic_order": "antiferromagnetic", "kind_of_order_is_decided_in_this_method": false}, "run_times": {"this_property": ["Our DFT code, r²SCAN+U single point with Bader charges (40 atoms, 90 k-points, spin-polarised): 68 s on 16 vCPUs (AMD EPYC)."]}}